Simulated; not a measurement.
{"formula": "AgZn3InS5", "space_group": "P1", "property": "point defect", "of": {"defect": "Zn on Ag's site", "site": ["Ag", "1a", 0.498, 0.5224, 0.6046]}, "method": {"name": "HSE06 supercell at one k-point, with the atoms held where r²SCAN left them after a search in PBEsol, and corrected for its size", "program": "VASP 6.6.1, with our DFT code for the band gap and the permittivities, and pydefect 0.10.1 for the correction", "known_error": "This sort of defect wasn't checked systematically, but donors' levels deeper than 0.1 eV were 0.3 eV from measured ones on average, and anion vacancies' 0.5 eV."}, "notes": ["Charges from +1 to −1 were calculated, in a supercell of 80 atoms whose images lie 12.2 Å apart. There, at one mean-value k-point, away from Γ, VASP relaxed twelve defect structures with PBEsol, and then, with r²SCAN, the best at each charge that the defect held. A relaxation stops, often at its first step in the second functional, once it is predicted to gain under 4 meV more in the first or 8 meV in the second, and that gain is counted. One that runs out of steps may have up to 50 meV left. The size correction (after Kumagai and Oba) uses a static permittivity of 8.7 to 9.1 by axis. Of two sites it is on the one that is lowest at a charge of +1, by 0.09 eV in PBEsol. Its other charges were started only there, and on another site its levels may differ.", "Only the nearest neighbours are listed, so longer bonds may be left out.", "The remaining notes are on the crystal's structure and ground state.", "r²SCAN puts Cu's and Ag's filled d levels too high, so such a compound's gap is typically 0.6 to 1.1 eV too narrow, and can close."], "caution": "Some of these results are doubtful; see the notes after them.", "structure": {"cell": {"a": 6.433, "b": 6.788, "c": 10.397, "alpha": 70.84, "beta": 89.95, "gamma": 89.91}, "sites": [["Ag", "1a", 0, 0, 0], ["Ag", "1a", 0.498, 0.5224, 0.6046], ["Zn", "1a", 0.0013, 0.1942, 0.5921], ["Zn", "1a", 0.4951, 0.9396, 0.7926], ["Zn", "1a", 0.4966, 0.3366, 0.0077], ["Zn", "1a", 0.496, 0.1272, 0.4069], ["Zn", "1a", 0.9893, 0.3921, 0.2111], ["Zn", "1a", 0.9945, 0.8012, 0.4052], ["In", "1a", 0.4966, 0.7371, 0.1987], ["In", "1a", 0.9962, 0.603, 0.803], ["S", "1a", 0.3585, 0.8151, 0.3969], ["S", "1a", 0.3602, 0.1768, 0.5982], ["S", "1a", 0.3605, 0.3867, 0.2072], ["S", "1a", 0.3802, 0.6019, 0.8181], ["S", "1a", 0.3932, 0.0177, 0.9891], ["S", "1a", 0.8579, 0.9498, 0.785], ["S", "1a", 0.8591, 0.3456, 0.0143], ["S", "1a", 0.8622, 0.1266, 0.4004], ["S", "1a", 0.8807, 0.7168, 0.2165], ["S", "1a", 0.8926, 0.5239, 0.596]], "relaxed_in": "r²SCAN", "starting_structure": "a calculated one from the Materials Project"}, "values": {"host_band_gap_eV": 2.41, "stable_charges": [1, 0], "transition_levels": [{"charges": "+1/0", "above_valence_band_eV": 2.37, "below_conduction_band_eV": 0.03, "kind": "shallow donor"}]}, "ground_state": {"method": "r²SCAN", "program": "our DFT code", "energy_above_hull_meV_per_atom": 15, "magnetic_order": "none"}, "notes_on_the_results": {"notes": ["VASP then ran HSE06 on three of the defect's structures and on the perfect cell, with the atoms held. Those are the states that were stable in r²SCAN or might become so, and the hybrid hasn't tested any other charge. The valence-band top is the perfect cell's highest level, moved by r²SCAN's step from its k-point to the true top, and the gap of 2.4 eV is HSE06's by our DFT code.", "As the Fermi level rises through the gap, the defect's charge goes from +1 to 0. (+1/0) is shallow: no deeper state of its electron was found, and a hydrogen-like model with a calculated band mass of 0.2 free-electron masses binds it by roughly 0.034 eV. No negative state was found to be stable in the gap (though the crossing (+1/−1) lies only 0.19 eV inside the conduction band).", "Counting from the valence-band top, the study from r²SCAN's energies, in the same gap, has (+1/0) shallow, about 0.034 eV from the conduction-band bottom by a hydrogen-like model.", "At a charge of +1, it has 4 S at 2.35 to 2.39 Å, where Ag had 4 S at 2.53 to 2.57 Å.", "In HSE06 some of the charge is in a band at a charge of 0, so that state is left out.", "At a charge of −1 the extra electrons spread widely from each of the search's usual starting structures that settled in PBEsol, whose conduction band lies too low. So four distorted starting structures were relaxed again at a k-point where that band lies 0.40 eV higher. The lowest structure that kept those electrons localised was relaxed in r²SCAN at the usual k-point, and kept them there too.", "These further numbers aren't settled. A state at a charge of 0 isn't counted, since some of the charge is in a band. If it is counted, then by HSE06's own states, at +1, 0 and −1, (+1/0) lies 0.44 eV inside the conduction band. The energy of so spread an electron depends on the cell. At its one k-point, the perfect crystal's lowest empty level lies 0.72 eV above the conduction-band bottom, and the electron gains up to 0.08 eV by exchange with itself.", "A shallow level's depth isn't the hybrid's own, since the model takes its mass and permittivity from the study in r²SCAN. HSE06 often makes so wide a gap too narrow, by a few tenths of an eV or, in the widest, by over 2 eV, so levels may lie further from one edge or both than is given, and one just inside the true gap may be missed."]}, "run_times": {"this_property": ["Our DFT code, r²SCAN single point (20 atoms, 24 k-points): 15 s on 4 vCPUs (AMD EPYC).", "Our DFT code, HSE06 single point (20 atoms, 24 k-points): 79 s on 32 vCPUs (AMD EPYC).", "Our DFT code, r²SCAN single point with band energies (20 atoms, 54 k-points, bands at 4 k-points): 31 s on 4 vCPUs (AMD EPYC).", "Our DFT code, r²SCAN DFPT Γ-point phonons, permittivity and Born charges with their ground state (20 atoms, 36 k-points, further k-points of its own for the field's response): 11 s on one H100 GPU.", "pydefect, finite-size charge corrections, 20 runs: 2 to 3 s each on 4 vCPUs (AMD EPYC), summing to 41 s.", "Its runs, timed or not, include those on the perfect crystal, and the semilocal search for the defect's structures."]}}